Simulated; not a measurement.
{"formula": "AgGaSiS4", "space_group": "I-4", "property": "large polarons", "method": {"name": "r²SCAN, by Fröhlich's model and Feynman's solution of it, from the band masses, the Born charges and the vibrations at Γ", "program": "dft", "known_error": "In our tests on six simple semiconductors and halides, the electrons' coupling lay within 20% of the value that follows from measurements in five (listed by Devreese, arXiv:cond-mat/0004497) and was half of it in CuCl (whose measured phonon we took from memory), and holes, edges of d or f bands and compounds of Pb, Bi or Po weren't tested."}, "notes": ["Masses are in electron masses, at the polar phonons' energy from each band edge, and α is the Fröhlich coupling. The model leaves out short-range forces, which can trap a carrier whatever its α.", "Here k is in the reciprocal vectors of the cell that is given.", "The remaining notes are on the crystal's structure and ground state.", "r²SCAN puts Cu's and Ag's filled d levels too high, so such a compound's gap is typically 0.6 to 1.1 eV too narrow, and can close."], "values": {"electron_frohlich_coupling": 0.694, "electron_polaron_binding_meV": 25, "electron_polaron_mass_m_e": 0.34, "hole_frohlich_coupling": 2.02, "hole_polaron_binding_meV": 75, "hole_polaron_mass_m_e": 3.6, "mean_longitudinal_polar_phonon_meV": 36}, "structure": {"cell": {"a": 5.735, "c": 9.425}, "sites": [["Ag", "2a", 0, 0, 0], ["Ga", "2b", 0, 0, 0.5], ["Si", "2c", 0, 0.5, 0.25], ["S", "8g", 0.2093, 0.253, 0.3617]], "relaxed_in": "r²SCAN", "starting_structure": "a calculated one from the Alexandria database"}, "ground_state": {"method": "r²SCAN", "program": "dft", "energy_above_hull_meV_per_atom": 0, "magnetic_order": "none"}, "notes_on_the_results": {"notes": ["ε∞ is 5.46 and ε₀ is 8.17, and 1/ε∞ − 1/ε₀, as a mean over directions, is 0.0610. The longitudinal polar modes that screen most lie between 8 and 68 meV. One mean stands for them only roughly.", "Electrons, at Γ: the conductivity mass is 0.30, and α uses ⟨√m⟩² = 0.31. Summed over the polar modes, α is 0.69, and with a mean phonon of 36 meV the length √(ħ/2mω) is 18.6 Å. The polaron is bound by 25.3 meV, and its mass is 0.34.", "Holes, at a point near k = (0.17, 0.31, 1): the conductivity mass is 2.2, and α uses ⟨√m⟩² = 2.6. Summed over the polar modes, α is 2.02, and with a mean phonon of 36 meV the length √(ħ/2mω) is 6.4 Å. The polaron is bound by 74.6 meV, and its mass is 3.6. With the band's anisotropy, the coupling is taken to add to the polaron's mass as α = 2.45 would in a round band. By direction and band, the masses run from about 1.1 to 5.9 or more, so one mass stands for them only roughly."]}, "run_times": {"this_property": ["r²SCAN DFPT Γ-point phonons, permittivity and Born charges with their ground state (7 atoms, 4×4×4 k-mesh, further k-points of its own for the field's response): 15 s on 16 vCPUs (AMD EPYC).", "r²SCAN single point with band energies, 2 runs (7 atoms, 4×4×4 k-mesh): 12 s (bands at 49 k-points) and 19 s (bands at 197 k-points) on 4 vCPUs (AMD EPYC).", "Together these used 6.1 vCPU-minutes."]}}